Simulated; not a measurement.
{"formula": "Y3Rh8Bi", "space_group": "R3m", "property": "relaxed structure and formation energy", "method": {"name": "r²SCAN", "program": "our DFT code", "known_error": "On alloys and other crystals with few anions or none in our tests, it missed measured formation enthalpies by 0.05 eV per atom and volumes by 1.5% on average. Its competing phases and elements may have used any of our builds. Put on one zero, their energies agreed within 0.13 meV per atom in nine of ten, but about one magnetic run in fifty ended in another state."}, "notes": ["The values with spin–orbit coupling rest on a further run, with no atom moved. All the others leave it out. In our tests on six compounds, our DFT code and VASP differed by 0.01 eV per atom on average in the coupling's effect on the formation energy.", "The hull is built from a list of measured and predicted phases of these elements, in the same method. Most of those were relaxed by a learned potential and then loosely by DFT, which in a few left the potential's cell as it was.", "In our tests the cohesive energies of 22 transition metals missed by 0.4 eV per atom on average, and a compound carries its elements' errors in proportion.", "Without spin–orbit coupling, which lowers free atoms of Tl, Pb, Bi and Po, the cohesive energy is too high.", "The states at the Fermi level are averaged over about 0.1 eV.", "A label such as Y1 counts that element's sites, in the structure's order.", "The formation energy is relative to hcp Y (ferromagnetic in r²SCAN, unlike the real metal; the moments lower that metal by about 40 meV per Y atom), fcc Rh and rhombohedral Bi.", "Our list of phases has no other structure of this formula, so none was compared."], "values": {"formation_energy_eV_per_atom": -0.59, "energy_above_hull_meV_per_atom": 29, "cohesive_energy_eV_per_atom": 5.44, "band_gap_eV": 0.0, "states_at_fermi_level_per_eV_per_atom": 0.49, "unenhanced_sommerfeld_coefficient_mJ_per_K2_per_mol_of_atoms": 1.15, "density_g_per_cm3": 10.22, "volume_Å3_per_atom": 17.59, "magnetic_order": "none", "formation_energy_with_spin_orbit_eV_per_atom": -0.571, "band_gap_with_spin_orbit_eV": 0.0, "states_at_fermi_level_with_spin_orbit_per_eV_per_atom": 0.54, "dimensions_of_bonding": 3, "is_polar": true, "nearest_neighbours_Å": {"Rh–Rh": 2.64, "Rh–Bi": 3.05, "Y–Rh": 3.05}, "neighbours": {"Y1": "12 Rh (3 at 3.06, 3 at 3.10 and 6 at 3.16 Å), 3 Bi at 3.20 Å and 1 Y at 3.30 Å", "Y2": "12 Rh (9 at 3.10 and 3 at 3.11 Å) and 4 Y (3 at 3.29 and 1 at 3.30 Å)", "Y3": "12 Rh (6 at 3.05, 3 at 3.13 and 3 at 3.19 Å), 1 Bi at 3.22 Å and 3 Y at 3.29 Å", "Rh1": "6 Rh (3 at 2.65 and 3 at 2.67 Å), 3 Bi at 3.10 Å and 3 Y at 3.10 Å [icosahedron]", "Rh2": "6 Rh at 2.64 Å and 6 Y (3 at 3.11 and 3 at 3.13 Å) [icosahedron]", "Rh3": "6 Rh at 2.64 to 2.67 Å, 1 Bi at 3.05 Å and 5 Y (2 at 3.10, 2 at 3.16 and 1 at 3.19 Å) [icosahedron]", "Rh4": "6 Rh (3 at 2.64, 1 at 2.65 and 2 at 2.67 Å), 4 Y (2 at 3.05, 1 at 3.06 and 1 at 3.10 Å) and 2 Bi at 3.16 Å [icosahedron]", "Bi": "12 Rh (3 at 3.05, 3 at 3.10 and 6 at 3.16 Å) and 4 Y (3 at 3.20 and 1 at 3.22 Å)"}, "lowest_mixture_of_other_formulas": [{"formula": "YRh2", "space_group": "Fd-3m", "share_of_atoms": 0.5, "formation_energy_eV_per_atom": -0.774, "structure_is_from": "the Materials Project"}, {"formula": "YRh3", "space_group": "P6_3/mmc", "share_of_atoms": 0.333, "formation_energy_eV_per_atom": -0.598, "structure_is_from": "the Materials Project"}, {"formula": "RhBi", "space_group": "P6_3/mmc", "share_of_atoms": 0.167, "formation_energy_eV_per_atom": -0.192, "structure_is_from": "the Materials Project"}], "energy_above_that_mixture_meV_per_atom": 29}, "structure": {"cell": {"a": 5.308, "c": 25.952}, "sites": [["Y", "3a", 0, 0, 0], ["Y", "3a", 0, 0, 0.1272], ["Y", "3a", 0, 0, 0.5068], ["Rh", "3a", 0, 0, 0.3149], ["Rh", "3a", 0, 0, 0.8151], ["Rh", "9b", 0.1666, 0.8334, 0.3991], ["Rh", "9b", 0.1676, 0.8324, 0.8979], ["Bi", "3a", 0, 0, 0.6307]], "relaxed_in": "r²SCAN", "before_relaxation": {"source": "a calculated one from the Alexandria database", "space_group": "R3m", "cell": {"a": 5.35, "c": 26.215}, "sites": [["Y", "3a", 0, 0, 0], ["Y", "3a", 0, 0, 0.1272], ["Y", "3a", 0, 0, 0.5061], ["Rh", "3a", 0, 0, 0.315], ["Rh", "3a", 0, 0, 0.8151], ["Rh", "9b", 0.1665, 0.8335, 0.3992], ["Rh", "9b", 0.1675, 0.8325, 0.8978], ["Bi", "3a", 0, 0, 0.6298]]}}, "notes_on_the_results": {"notes": ["DFT reaches this structure both by itself and after a learned potential has taken the relaxation's first steps. No distortion of lower symmetry was looked for, except any that an order of spins or orbitals brings, so the crystal may be unstable against one.", "No lower state came from starting with parallel spins."]}, "run_times": {"relaxation_and_ground_state": ["The learned potential PET-MAD, first guess at the structure, which DFT may not use (12 atoms): 15 s on 4 vCPUs (AMD EPYC).", "Our DFT code, r²SCAN single point, 6 runs (12 atoms): from 15 s (49 k-points, spin-polarised) to 39 s (500 k-points) on 4 vCPUs (AMD EPYC), summing to 2.6 min.", "Our DFT code, r²SCAN relaxation (12 atoms, 196 k-points, 6 steps): 14 s on 16 vCPUs (AMD EPYC).", "Our DFT code, r²SCAN relaxation (12 atoms, 64 k-points, 4 steps): 13 s on 4 vCPUs (AMD EPYC).", "Our DFT code, r²SCAN single point with band energies (12 atoms, 256 k-points, bands at 150 k-points): 18 s on 16 vCPUs (AMD EPYC).", "Our DFT code, r²SCAN single point with density of states (12 atoms, 108 k-points, 864-point k-mesh for the density of states): 13 s on 16 vCPUs (AMD EPYC).", "Our DFT code, r²SCAN+SOC single point with density of states (12 atoms, 108 k-points, 864-point k-mesh for the density of states): 35 s on 16 vCPUs (AMD EPYC).", "Together these used 34 vCPU-minutes."]}}